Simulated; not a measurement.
{"formula": "HfPt2Zn2", "space_group": "Fddd", "property": "electric field gradients and quadrupole couplings", "method": {"name": "r²SCAN", "program": "dft", "known_error": "These runs use's own PAW data, which differ from the ground state's."}, "notes": ["The gradients are for atoms at rest. Vzz is the tensor's principal value of largest size. A coupling is the size of eQVzz/h, for the isotope's tabulated quadrupole moment Q (Stone, IAEA, INDC(NDS)-0833, 2021).", "Spin–orbit coupling is left out, which can move the gradients at and beside Hf and Pt. In our tests it moved some heavy elements' by next to nothing, and Bi's in Bi₂Se₃ by over half.", "We haven't compared a gradient at Pt with measurement, so the known error doesn't cover it."], "caution": "Some of these results are doubtful; see the notes after them.", "values": {"sites": {"Hf": {"Vzz_1e21_V_per_m2": 36.5, "asymmetry": 0.26, "isotope": "177Hf", "quadrupole_coupling_size_MHz": 2977, "highest_NQR_line_MHz": 634}, "Pt": {"Vzz_1e21_V_per_m2": -6.61, "asymmetry": 0.1, "Vzz_axis": "at 56° to its shortest bond (to Zn)"}, "Zn": {"Vzz_1e21_V_per_m2": -6.53, "asymmetry": 0.13, "isotope": "67Zn", "quadrupole_coupling_size_MHz": 19.3, "highest_NQR_line_MHz": 5.76}}}, "structure": {"origin_choice": 2, "cell": {"a": 4.871, "b": 8.951, "c": 15.053}, "sites": [["Hf", "8a", 0.125, 0.125, 0.125], ["Pt", "16g", 0.125, 0.125, 0.3093], ["Zn", "16g", 0.125, 0.125, 0.4944]], "relaxed_in": "r²SCAN", "starting_structure": "a calculated one from the Alexandria database"}, "ground_state": {"method": "r²SCAN", "program": "dft", "energy_above_hull_meV_per_atom": 62, "magnetic_order": "none"}, "notes_on_the_results": {"notes": ["Among the atoms of Pt, Vzz lies along 2 different directions.", "By Löwdin's projections in the DFT code, Pt's d orbitals hold 9.10 electrons, and dxy + dx²−y² − (dxz + dyz)/2 − dz² is +0.07, with z along the axis of Vzz. These counts move charge from anions to cations, so they compare only between sites with like neighbours, and to about 0.03 electron. A positive imbalance makes Vzz more positive, but uneven p orbitals, which aren't counted, often outweigh it.", "The gradient at Pt is what is left of large parts that cancel.", "At Hf and Zn, a coarser mesh of k-points may change the gradient by up to a quarter, or by 0.04 × 10²¹ V/m² where it is small."]}, "run_times": {"this_property": ["r²SCAN single point with electric field gradients (10 atoms, 2,592 k-points): 40 s on 16 vCPUs (Intel Xeon).", "r²SCAN single point with electric field gradients on a coarser k-mesh as a check (10 atoms, 1,296 k-points): 1.7 min on 4 vCPUs (Intel Xeon).", "r²SCAN single point (10 atoms, 600 k-points): 81 s on 4 vCPUs (Intel Xeon).", "Together these used 23 vCPU-minutes."]}}